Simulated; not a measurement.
{"formula": "HfN", "space_group": "Fm-3m", "property": "relaxed structure and ground state", "method": {"name": "OFR2", "program": "VASP 6.6.1", "in_general": "The crystal is relaxed with density functional theory in VASP, a plane-wave PAW code, using OFR2, a meta-GGA functional that takes the density's Laplacian in place of the orbitals' kinetic energy, with spin. DFT starts from a learned potential's guess (PET-MAD or PET-OMat) where that lies near the starting structure, and from the starting structure too where the guess goes far. A few collinear magnetic orders are tried wherever a moment survives, and the relaxation keeps the starting symmetry unless such an order lowers it. All this is at 0 K, for perfectly ordered crystals, without zero-point energy, spin–orbit coupling, a Hubbard U or long-range dispersion forces. VASP gives the energies, forces and stresses, and our own optimiser moves the atoms and the cell, with the stress corrected for the finite cutoff. In our tests 14 of 17 magnets with up to four atoms gave a result, for 4 to 38 core-hours each, and most larger ones hadn't after three hours on 16 CPUs. Its stress missed its energy's slope by enough to move the volumes of elemental H, Mn and Fe by 4 to 5%, and its forces on Zr were noisy by up to 0.08 eV/Å. Two elements that it doesn't take here converged in it to energies that seem too low by over 0.1 eV per atom, and a compound could do the same.", "caveats": ["In our tests this functional took one or more elements, which it isn't run on, to energies that seem too low by over 0.1 eV per atom. A compound could do the same."]}, "structure": {"cell": {"a": 4.514}, "sites": [["Hf", "4a", 0, 0, 0], ["N", "4b", 0.5, 0.5, 0.5]], "relaxed_in": "OFR2", "starting_structure": "a measured one from the Crystallography Open Database", "before_relaxation": {"space_group": "Fm-3m", "cell": {"a": 4.518}, "sites": [["Hf", "4a", 0, 0, 0], ["N", "4b", 0.5, 0.5, 0.5]]}}, "values": {"volume_Å3_per_atom": 11.49, "density_g_per_cm3": 13.9, "formation_energy_eV_per_atom": -1.859, "band_gap_eV": 0.0, "magnetic_order": "none"}, "measured": ["Measured at an unlisted temperature: a = 4.518 Å (Rudy, Metallurgical Transactions 1, 1249, 1970; COD 1539063). The relaxed volume is 0.3% smaller."], "notes_on_the_results": {"notes": ["Relaxed HfN: space group Fm-3m, 2 atoms in the primitive cell, 11.49 Å³ per atom, 13.90 g/cm³", "Neighbours: Hf has 6 N at 2.26 Å and 12 Hf at 3.19 Å [HfN₆ octahedron]. N has 6 Hf at 2.26 Å.", "Formation energy: −1.859 eV per atom, from hcp Hf (space group P6_3/mmc) and N₂ molecules.", "Magnetism: no moments. No lower state came from starting with parallel spins.", "Band gap (OFR2): none, so it is a metal. The density of states at the Fermi level, averaged over about 0.1 eV, is 0.31 per eV per atom."]}, "run_times": {"this_calculation": ["VASP, OFR2 single point, 3 runs (2 atoms, light settings): from 21 s (6×6×6 k-mesh, spin-polarised) to 39 s (12×12×12 k-mesh, spin-polarised) on 4 vCPUs (AMD EPYC), summing to 89 s.", "The learned potential PET-OMat, finite-difference Hessian to precondition DFT's relaxation, 2 runs (2 atoms): 7 to 9 s each on 4 vCPUs (AMD EPYC).", "VASP, OFR2 relaxation, 2 runs (2 atoms, 3 steps): 65 s (17×17×17 k-mesh) and 73 s (2,000 k-points) on 4 vCPUs (AMD EPYC).", "VASP, OFR2 single point with band energies (2 atoms, 12×12×12 k-mesh, bands at 177 k-points): 46 s on 4 vCPUs (AMD EPYC).", "Together these used 19 vCPU-minutes."]}}